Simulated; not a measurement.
{"subject": "A step of wet etching: the Si–N bond of Si(NHSiH₃)F₂–NHSiH₃, attacked in water by F⁻ with NH₄⁺, with 3 further water molecules", "context": "The cluster is a free molecule that stands for one site of silicon nitride, with no lattice to hold it. The etchant is met in ammonium fluoride. Clusters and etchants are crossed systematically, so this needn't be a workable etch, and one step's rate isn't a film's etch rate.", "cluster_smiles": "F[Si:1](F)(N[SiH3])[NH:2][SiH3]", "etchant_smiles": "[F-:3].[NH4+]", "numbered_atoms": "1 is the centre, 2 leaves it, and 3 or an atom like it attacks. Protons on N, O, S and halogens are free to move, so the names are of the starting forms.", "total_charge": 0, "method": {"search": "A learned potential (OrbMol-v2), with a correction for the solvent that we fitted to DFT, searched at random for the complexes, intermediates and saddles, with protons passing directly or by way of the other molecules. It kept only paths on which the named etchant breaks the named bond, though a water may bind the centre too, and which leave the cluster's other bonds whole. So an attack by another of the molecules, on another bond or on a capping group may be faster. Most of that search ran on a quicker network that we taught to copy the potential, which then refined the lowest. All structures are closed shells, so no path by way of radicals, or of the solid's own electrons and holes, was searched.", "structures_and_vibrations": "B3LYP-D4 in PySCF, in a C-PCM continuum of water with SMD's radii (but at least 2 Å for metals), then converged the lowest candidates, followed each saddle downhill to both its ends by relaxations in short steps, and gave the vibrations, by differences of its forces. Its basis is def2-SVP on H to F, and def2-TZVP on heavier atoms without the main groups' f functions, with diffuse functions on N, chalcogens and halogens. Every structure, vibration and energy here is from DFT or beyond. ", "energies": "Final energies are single points by PySCF, in the def2-TZVPD basis with density fitting, in SMD's continuum of water at 25 °C, with SMD18's radii for Br and I and at least 2 Å for each metal. Elements past Kr have def2's scalar-relativistic core potentials, and there is no other relativity, no spin–orbit coupling and no counterpoise correction. The second continuum is C-PCM, with 1.2 times the van der Waals radii (1.32 Å for H, and at least 2.4 Å for metals) and no surface tensions. The values in a vacuum are on the same structures. There most ions with two or more negative charges don't bind their last electrons, which only the basis holds in. CCSD(T) is a composite estimate of its basis limit in a vacuum, with ωB97M-V's solvation energy added: Hartree–Fock in quadruple zeta, MP2's correlation extrapolated from triple and quadruple zeta (both by PySCF), and Psi4's DLPNO-CCSD(T) less its local MP2 in triple zeta, with its normal cut-offs, but for a tight one on pairs and looser ones on triples. The bases are jun-cc-pV(n+d)Z for H, B to F and Al to Cl, cc-pwCVnZ for the d block, and aug-cc-pwCVnZ less its highest diffuse shell for the heavier p block, with core potentials from Cu on. The d block's outer cores and the heavier p block's d shells are correlated, and other cores are frozen. On 14 small reactions of ours, the local approximation was 0.014 eV (0.6% of their mean size) from canonical CCSD(T) on average, and at most 0.04 eV (3%), and bound every complex a little too weakly.", "charges_and_bond_orders": "Charges, Wiberg's bond orders (both in intrinsic atomic orbitals) and frontier levels are ωB97M-V's in SMD. Atoms are numbered by their lines in that point's own structure, and angles are in degrees.", "free_energies": "A free energy adds to each method's energy the zero-point and thermal terms of a rigid rotor and harmonic oscillator, with Grimme's free-rotor entropy for soft modes, at 1 mol/L. Each state is the lowest arrangement that was found for it, with no symmetry number or entropy of conformers, so values are for one bond. Changes of conformer and of hydrogen bonds, the moves of protons away from an intermediate's centre or within the reactants' and products' complexes, and a metal's uptake of water are all taken to be fast.", "barriers_and_rates": "The barrier is the largest rise in free energy along the path, from the separate reactants, their complex, or any intermediate that is reached before that rise's top. B3LYP-D4, with estimated thermal terms, judges which minima off the path are so reached. But where such a minimum seemed deep enough to raise the barrier, and its way in lay within about 30 kJ/mol of that top, ωB97M-V at 25 °C settles it for all methods. Every method's barrier is along the path that is lowest by ωB97M-V, which needn't be its own lowest. Rates are Eyring's, with no tunnelling or recrossing. The continuum is that of pure water at 25 °C at every temperature, which is a rough stand-in for a hot or concentrated bath, and its own entropy is counted in the energy. Bringing molecules together costs a gas's entropy here, so a barrier from the separate reactants probably grows too fast with temperature, by roughly 15 kJ/mol in 100 K, and these rates give no reliable activation energy."}, "known_errors": "These calculations missed their check against measurements, in every method. On 31 measured rates of molecules in water, ωB97M-V's barriers are 13 kJ/mol (17%) off on average, which is over a hundredfold in rate. It orders 49 of 53 clearly different pairs of molecules' rates rightly, but its differences are about as far off as the measured ones are large. Against 19 etch rates of Si, Ge and their compounds, each taken as one site's barrier, it's 27 kJ/mol (30%) off, and orders only 16 of 21 clear pairs rightly, so it doesn't predict selectivities. Its 22 activation energies are 30 kJ/mol (51%) too low on average. No molecule tested an oxidation, fluoride's attack on Si, or any bond of Si or Ge but Si–O, and nothing tested HfO₂, ZrO₂, a low-k film or any III–V compound but AlN. For Si–N bonds, ωB97M-V's barriers are 38 kJ/mol (40%) too low on average against six etch rates of silicon nitride, and they wrongly make it faster than silica in dilute HF. In our own tests, three new searches in place of the one, with an earlier and less thorough way of following them up, moved 102 barriers by 4 kJ/mol (6%) on average, 13 of them by over 10, and by at most 26. Converging and vibrating the structures again in a triple-zeta basis on every atom moved 21 smaller cases' barriers by 1.2 kJ/mol (1.4%) on average, and by at most 4. The forces leave out the grid's response. Adding it, on a finer grid, moved 34 structures' free energies by 0.3 kJ/mol on average (0.4% of a typical barrier), and by at most 3.", "separate_reactants": {"about": "The zero of every level is the cluster alone at 1 mol/L, and the etchant together with its waters at 1 mol/L, each in the continuum. That leaves out the coming together of F⁻ and NH₄⁺ from a dilute bath, whose free energy is −6 kJ/mol by ωB97M-V at 1 mol/L, from three waters round each. The etchant's waters are arranged as in a further search, for forms with fewer hydrogen bonds, whose softer vibrations lower the free energy. ", "cluster": {"centre": "Si2", "centre's_charge": 1.96, "centre's_neighbours": [{"atoms": "Si2–N6", "group": "NH(Si), which leaves", "length_ang": 1.686, "bond_order": 0.83, "charge": -1.21, "hydrogen_bonds_accepted": 0}, {"atoms": "Si2–F1", "group": "F", "length_ang": 1.614, "bond_order": 0.62, "charge": -0.58, "hydrogen_bonds_accepted": 0, "angle_from_the_leaving_atom": 106}, {"atoms": "Si2–F3", "group": "F", "length_ang": 1.614, "bond_order": 0.62, "charge": -0.58, "hydrogen_bonds_accepted": 0, "angle_from_the_leaving_atom": 114}, {"atoms": "Si2–N4", "group": "NH(Si)", "length_ang": 1.686, "bond_order": 0.83, "charge": -1.21, "hydrogen_bonds_accepted": 0, "angle_from_the_leaving_atom": 114}], "highest_filled_eV": -10.273, "lowest_empty_eV": 0.793}, "etchant_with_its_waters": {"molecules": "F⁻ + NH₄⁺ + 3 H₂O", "highest_filled_eV": -11.274, "imaginary_modes_counted_as_real_per_cm": ["50i", "33i", "23i", "15i"]}}, "mechanism": "associative: the centre takes a new group, and the bond breaks afterwards", "lowest_path_found": [{"point": "the reactants' complex", "molecules": "Si₃H₈N₂F₂ + F⁻ + NH₄⁺ + 3 H₂O", "free_energy_at_25_C_kJ_per_mol": {"ωB97M-V": 33.4, "PBE0-D3(BJ)": 28.5, "r²SCAN-D4": 26.8, "LC-ωPBE-D3(BJ)": 36.5, "ωB97M-V in C-PCM": 31.1}, "energy_without_thermal_terms_by_ωB97M-V_kJ_per_mol": -39.8, "centre": "Si2", "centre's_charge": 1.94, "centre's_neighbours": [{"atoms": "Si2–N6", "group": "NH(Si), which leaves", "length_ang": 1.682, "bond_order": 0.85, "charge": -1.21, "hydrogen_bonds_accepted": 0}, {"atoms": "Si2–F1", "group": "F", "length_ang": 1.62, "bond_order": 0.61, "charge": -0.59, "hydrogen_bonds_accepted": 0, "angle_from_the_leaving_atom": 114}, {"atoms": "Si2–F3", "group": "F", "length_ang": 1.616, "bond_order": 0.62, "charge": -0.58, "hydrogen_bonds_accepted": 0, "angle_from_the_leaving_atom": 108}, {"atoms": "Si2–N4", "group": "NH(Si)", "length_ang": 1.684, "bond_order": 0.85, "charge": -1.21, "hydrogen_bonds_accepted": 0, "angle_from_the_leaving_atom": 113}]}, {"point": "saddle 1", "what": "Between the two ends of its descents, Si2–F8 forms.", "unstable_mode_per_cm": "34i", "that_mode_mostly_changes": ["Si2–F8"], "free_energy_at_25_C_kJ_per_mol": {"ωB97M-V": 39.9, "PBE0-D3(BJ)": 40.9, "r²SCAN-D4": 34.7, "LC-ωPBE-D3(BJ)": 44.4, "ωB97M-V in C-PCM": 41.4}, "energy_without_thermal_terms_by_ωB97M-V_kJ_per_mol": -31.7, "centre": "Si2", "centre's_charge": 1.94, "centre's_neighbours": [{"atoms": "Si2–N6", "group": "NH(Si), which leaves", "length_ang": 1.694, "bond_order": 0.81, "charge": -1.2, "hydrogen_bonds_accepted": 0}, {"atoms": "Si2–F1", "group": "F", "length_ang": 1.612, "bond_order": 0.63, "charge": -0.58, "hydrogen_bonds_accepted": 0, "angle_from_the_leaving_atom": 110}, {"atoms": "Si2–F3", "group": "F", "length_ang": 1.627, "bond_order": 0.59, "charge": -0.59, "hydrogen_bonds_accepted": 0, "angle_from_the_leaving_atom": 105}, {"atoms": "Si2–N4", "group": "NH(Si)", "length_ang": 1.693, "bond_order": 0.81, "charge": -1.2, "hydrogen_bonds_accepted": 0, "angle_from_the_leaving_atom": 122}, {"atoms": "Si2–F8", "group": "F", "length_ang": 2.716, "bond_order": 0.08, "charge": -0.67, "hydrogen_bonds_accepted": 3, "angle_from_the_leaving_atom": 80}]}, {"point": "intermediate 1", "what": "an adduct", "molecules": "Si₃H₈N₂F₃⁻ + NH₄⁺ + 3 H₂O", "free_energy_at_25_C_kJ_per_mol": {"ωB97M-V": -1.3, "PBE0-D3(BJ)": 3.5, "r²SCAN-D4": -3.2, "LC-ωPBE-D3(BJ)": 7.5, "ωB97M-V in C-PCM": -7.5}, "energy_without_thermal_terms_by_ωB97M-V_kJ_per_mol": -85.8, "centre": "Si2", "centre's_charge": 1.89, "centre's_neighbours": [{"atoms": "Si2–N6", "group": "NH(Si), which leaves", "length_ang": 1.742, "bond_order": 0.73, "charge": -1.18, "hydrogen_bonds_accepted": 1}, {"atoms": "Si2–F1", "group": "F", "length_ang": 1.731, "bond_order": 0.47, "charge": -0.62, "hydrogen_bonds_accepted": 1, "angle_from_the_leaving_atom": 92}, {"atoms": "Si2–F3", "group": "F", "length_ang": 1.651, "bond_order": 0.58, "charge": -0.6, "hydrogen_bonds_accepted": 0, "angle_from_the_leaving_atom": 115}, {"atoms": "Si2–N4", "group": "NH(Si)", "length_ang": 1.721, "bond_order": 0.78, "charge": -1.19, "hydrogen_bonds_accepted": 0, "angle_from_the_leaving_atom": 127}, {"atoms": "Si2–F8", "group": "F", "length_ang": 1.76, "bond_order": 0.42, "charge": -0.6, "hydrogen_bonds_accepted": 1, "angle_from_the_leaving_atom": 89}]}, {"point": "saddle 2", "what": "Between the two ends of its descents, H23 moves from N9 to N6.", "unstable_mode_per_cm": "852i", "that_mode_mostly_changes": ["N9–H23", "N6–H23"], "free_energy_at_25_C_kJ_per_mol": {"ωB97M-V": 33.8, "PBE0-D3(BJ)": 31.9, "r²SCAN-D4": 24.9, "LC-ωPBE-D3(BJ)": 37.0, "ωB97M-V in C-PCM": 30.5}, "energy_without_thermal_terms_by_ωB97M-V_kJ_per_mol": -32.0, "centre": "Si2", "centre's_charge": 1.93, "centre's_neighbours": [{"atoms": "Si2–N6", "group": "NH₂(Si), which leaves", "length_ang": 1.808, "bond_order": 0.59, "charge": -1.04, "hydrogen_bonds_accepted": 0}, {"atoms": "Si2–F1", "group": "F", "length_ang": 1.719, "bond_order": 0.47, "charge": -0.62, "hydrogen_bonds_accepted": 0, "angle_from_the_leaving_atom": 89}, {"atoms": "Si2–F3", "group": "F", "length_ang": 1.64, "bond_order": 0.6, "charge": -0.59, "hydrogen_bonds_accepted": 0, "angle_from_the_leaving_atom": 114}, {"atoms": "Si2–N4", "group": "NH(Si)", "length_ang": 1.714, "bond_order": 0.8, "charge": -1.19, "hydrogen_bonds_accepted": 0, "angle_from_the_leaving_atom": 122}, {"atoms": "Si2–F8", "group": "F", "length_ang": 1.723, "bond_order": 0.48, "charge": -0.62, "hydrogen_bonds_accepted": 1, "angle_from_the_leaving_atom": 90}], "other_changing_bonds": [{"atoms": "N6–H23", "length_ang": 1.227, "bond_order": 0.5}, {"atoms": "N9–H23", "length_ang": 1.398, "bond_order": 0.35}]}, {"point": "intermediate 2", "what": "an adduct", "molecules": "Si₃H₉N₂F₃ + NH₃ + 3 H₂O", "free_energy_at_25_C_kJ_per_mol": {"ωB97M-V": 21.1, "PBE0-D3(BJ)": 23.0, "r²SCAN-D4": 17.6, "LC-ωPBE-D3(BJ)": 28.2, "ωB97M-V in C-PCM": 13.9}, "energy_without_thermal_terms_by_ωB97M-V_kJ_per_mol": -55.2, "centre": "Si2", "centre's_charge": 1.94, "centre's_neighbours": [{"atoms": "Si2–N6", "group": "NH₂(Si), which leaves", "length_ang": 1.951, "bond_order": 0.46, "charge": -0.96, "hydrogen_bonds_accepted": 0}, {"atoms": "Si2–F1", "group": "F", "length_ang": 1.644, "bond_order": 0.58, "charge": -0.59, "hydrogen_bonds_accepted": 0, "angle_from_the_leaving_atom": 87}, {"atoms": "Si2–F3", "group": "F", "length_ang": 1.69, "bond_order": 0.52, "charge": -0.62, "hydrogen_bonds_accepted": 0, "angle_from_the_leaving_atom": 176}, {"atoms": "Si2–N4", "group": "NH(Si)", "length_ang": 1.708, "bond_order": 0.8, "charge": -1.18, "hydrogen_bonds_accepted": 0, "angle_from_the_leaving_atom": 92}, {"atoms": "Si2–F8", "group": "F", "length_ang": 1.638, "bond_order": 0.59, "charge": -0.6, "hydrogen_bonds_accepted": 0, "angle_from_the_leaving_atom": 88}]}, {"point": "saddle 3", "what": "Between the two ends of its descents, Si2–O10 forms.", "unstable_mode_per_cm": "66i", "that_mode_mostly_changes": ["Si2–O10"], "free_energy_at_25_C_kJ_per_mol": {"ωB97M-V": 50.8, "PBE0-D3(BJ)": 59.4, "r²SCAN-D4": 51.0, "LC-ωPBE-D3(BJ)": 60.7, "ωB97M-V in C-PCM": 44.0}, "energy_without_thermal_terms_by_ωB97M-V_kJ_per_mol": -28.5, "centre": "Si2", "centre's_charge": 1.93, "centre's_neighbours": [{"atoms": "Si2–N6", "group": "NH₂(Si), which leaves", "length_ang": 1.917, "bond_order": 0.48, "charge": -0.93, "hydrogen_bonds_accepted": 0}, {"atoms": "Si2–F1", "group": "F", "length_ang": 1.682, "bond_order": 0.52, "charge": -0.62, "hydrogen_bonds_accepted": 0, "angle_from_the_leaving_atom": 86}, {"atoms": "Si2–F3", "group": "F", "length_ang": 1.674, "bond_order": 0.54, "charge": -0.63, "hydrogen_bonds_accepted": 0, "angle_from_the_leaving_atom": 86}, {"atoms": "Si2–N4", "group": "NH(Si)", "length_ang": 1.725, "bond_order": 0.73, "charge": -1.2, "hydrogen_bonds_accepted": 0, "angle_from_the_leaving_atom": 104}, {"atoms": "Si2–F8", "group": "F", "length_ang": 1.656, "bond_order": 0.59, "charge": -0.6, "hydrogen_bonds_accepted": 0, "angle_from_the_leaving_atom": 146}, {"atoms": "Si2–O10", "group": "OH₂", "length_ang": 2.715, "bond_order": 0.1, "charge": -0.75, "hydrogen_bonds_accepted": 1, "angle_from_the_leaving_atom": 72}]}, {"point": "intermediate 3", "what": "an adduct", "molecules": "Si₃H₁₁N₂OF₃ + NH₃ + 2 H₂O", "free_energy_at_25_C_kJ_per_mol": {"ωB97M-V": 33.3, "PBE0-D3(BJ)": 41.1, "r²SCAN-D4": 31.7, "LC-ωPBE-D3(BJ)": 39.5, "ωB97M-V in C-PCM": 27.9}, "energy_without_thermal_terms_by_ωB97M-V_kJ_per_mol": -50.1, "centre": "Si2", "centre's_charge": 1.9, "centre's_neighbours": [{"atoms": "Si2–N6", "group": "NH₂(Si), which leaves", "length_ang": 2.008, "bond_order": 0.4, "charge": -0.93, "hydrogen_bonds_accepted": 0}, {"atoms": "Si2–F1", "group": "F", "length_ang": 1.698, "bond_order": 0.49, "charge": -0.64, "hydrogen_bonds_accepted": 0, "angle_from_the_leaving_atom": 87}, {"atoms": "Si2–F3", "group": "F", "length_ang": 1.687, "bond_order": 0.51, "charge": -0.64, "hydrogen_bonds_accepted": 0, "angle_from_the_leaving_atom": 87}, {"atoms": "Si2–N4", "group": "NH(Si)", "length_ang": 1.784, "bond_order": 0.64, "charge": -1.19, "hydrogen_bonds_accepted": 0, "angle_from_the_leaving_atom": 91}, {"atoms": "Si2–F8", "group": "F", "length_ang": 1.691, "bond_order": 0.53, "charge": -0.64, "hydrogen_bonds_accepted": 0, "angle_from_the_leaving_atom": 172}, {"atoms": "Si2–O10", "group": "OH₂", "length_ang": 1.893, "bond_order": 0.42, "charge": -0.71, "hydrogen_bonds_accepted": 0, "angle_from_the_leaving_atom": 85}]}, {"point": "saddle 4", "what": "Between the two ends of its descents, Si2–N6 breaks.", "unstable_mode_per_cm": "84i", "that_mode_mostly_changes": ["Si2–N6"], "free_energy_at_25_C_kJ_per_mol": {"ωB97M-V": 46.0, "PBE0-D3(BJ)": 54.2, "r²SCAN-D4": 41.4, "LC-ωPBE-D3(BJ)": 56.0, "ωB97M-V in C-PCM": 38.9}, "energy_without_thermal_terms_by_ωB97M-V_kJ_per_mol": -28.1, "centre": "Si2", "centre's_charge": 1.95, "centre's_neighbours": [{"atoms": "Si2–N6", "group": "NH₂(Si), which leaves", "length_ang": 2.817, "bond_order": 0.09, "charge": -1.0, "hydrogen_bonds_accepted": 0}, {"atoms": "Si2–F1", "group": "F", "length_ang": 1.688, "bond_order": 0.51, "charge": -0.63, "hydrogen_bonds_accepted": 0, "angle_from_the_leaving_atom": 84}, {"atoms": "Si2–F3", "group": "F", "length_ang": 1.675, "bond_order": 0.53, "charge": -0.63, "hydrogen_bonds_accepted": 0, "angle_from_the_leaving_atom": 84}, {"atoms": "Si2–N4", "group": "NH(Si)", "length_ang": 1.735, "bond_order": 0.74, "charge": -1.18, "hydrogen_bonds_accepted": 0, "angle_from_the_leaving_atom": 83}, {"atoms": "Si2–F8", "group": "F", "length_ang": 1.649, "bond_order": 0.57, "charge": -0.62, "hydrogen_bonds_accepted": 0, "angle_from_the_leaving_atom": 170}, {"atoms": "Si2–O10", "group": "OH₂", "length_ang": 1.79, "bond_order": 0.51, "charge": -0.71, "hydrogen_bonds_accepted": 0, "angle_from_the_leaving_atom": 73}]}, {"point": "the products' complex", "molecules": "Si₂H₅NOF₃⁻ + SiH₅N + NH₄⁺ + 2 H₂O", "free_energy_at_25_C_kJ_per_mol": {"ωB97M-V": -24.6, "PBE0-D3(BJ)": -20.6, "r²SCAN-D4": -28.3, "LC-ωPBE-D3(BJ)": -15.6, "ωB97M-V in C-PCM": -34.3}, "energy_without_thermal_terms_by_ωB97M-V_kJ_per_mol": -109.0, "centre": "Si2", "centre's_charge": 1.95, "centre's_neighbours": [{"atoms": "Si2–N6", "group": "NH₂(Si), which leaves", "length_ang": 3.896, "bond_order": 0, "charge": -1.0, "hydrogen_bonds_accepted": 1}, {"atoms": "Si2–F1", "group": "F", "length_ang": 1.719, "bond_order": 0.48, "charge": -0.64, "hydrogen_bonds_accepted": 0}, {"atoms": "Si2–F3", "group": "F", "length_ang": 1.726, "bond_order": 0.47, "charge": -0.63, "hydrogen_bonds_accepted": 1}, {"atoms": "Si2–N4", "group": "NH(Si)", "length_ang": 1.72, "bond_order": 0.76, "charge": -1.19, "hydrogen_bonds_accepted": 0}, {"atoms": "Si2–F8", "group": "F", "length_ang": 1.646, "bond_order": 0.59, "charge": -0.6, "hydrogen_bonds_accepted": 0}, {"atoms": "Si2–O10", "group": "OH", "length_ang": 1.685, "bond_order": 0.66, "charge": -0.88, "hydrogen_bonds_accepted": 2}]}], "barrier": {"at_25_C_kJ_per_mol": {"ωB97M-V": 52.1, "PBE0-D3(BJ)": 59.4, "r²SCAN-D4": 54.2, "LC-ωPBE-D3(BJ)": 60.7, "ωB97M-V in C-PCM": 51.5}, "range_over_the_methods_kJ_per_mol": 9.2, "that_range_as_percent_of_ωB97M-V's_barrier": 18, "by_ωB97M-V_it_runs": "from intermediate 1 to saddle 3", "its_parts_by_ωB97M-V_kJ_per_mol": {"energy_in_a_vacuum": 40.0, "the_continuum": 17.3, "zero_point_energy": -4.1, "thermal_enthalpy": -0.4, "minus_T_times_entropy": -0.7}, "the_same_rise_by_the_structures'_B3LYP-D4_kJ_per_mol": 61.1}, "rates": [{"celsius": 25, "barrier_by_ωB97M-V_kJ_per_mol": 52.1, "log10_of_the_rate_per_second_with_1_mol_per_L_of_etchant_with_its_parts_together": {"ωB97M-V": 3.7, "PBE0-D3(BJ)": 2.4, "r²SCAN-D4": 3.3, "LC-ωPBE-D3(BJ)": 2.2, "ωB97M-V in C-PCM": 3.8}}, {"celsius": 80, "barrier_by_ωB97M-V_kJ_per_mol": 63.1, "log10_of_the_rate_per_second_with_1_mol_per_L_of_etchant_with_its_parts_together": {"ωB97M-V": 3.5, "PBE0-D3(BJ)": 2.3, "r²SCAN-D4": 3.5, "LC-ωPBE-D3(BJ)": 2.1, "ωB97M-V in C-PCM": 4.5}}], "another_path": {"mechanism": "associative: the centre takes a new group, and the bond breaks afterwards", "points": ["the reactants' complex", {"point": "saddle 5", "what": "Between the two ends of its descents, Si2–O11 forms and H28 moves from O11 to F8.", "unstable_mode_per_cm": "112i", "that_mode_mostly_changes": ["Si2–O11"], "free_energy_at_25_C_kJ_per_mol": {"ωB97M-V": 57.0, "PBE0-D3(BJ)": 56.1, "r²SCAN-D4": 51.4, "LC-ωPBE-D3(BJ)": 61.5, "ωB97M-V in C-PCM": 52.1}, "energy_without_thermal_terms_by_ωB97M-V_kJ_per_mol": -25.6, "centre": "Si2", "centre's_charge": 1.9, "centre's_neighbours": [{"atoms": "Si2–N6", "group": "NH(Si), which leaves", "length_ang": 1.703, "bond_order": 0.79, "charge": -1.19, "hydrogen_bonds_accepted": 0}, {"atoms": "Si2–F1", "group": "F", "length_ang": 1.653, "bond_order": 0.55, "charge": -0.6, "hydrogen_bonds_accepted": 0, "angle_from_the_leaving_atom": 98}, {"atoms": "Si2–F3", "group": "F", "length_ang": 1.622, "bond_order": 0.61, "charge": -0.58, "hydrogen_bonds_accepted": 0, "angle_from_the_leaving_atom": 115}, {"atoms": "Si2–N4", "group": "NH(Si)", "length_ang": 1.697, "bond_order": 0.81, "charge": -1.2, "hydrogen_bonds_accepted": 0, "angle_from_the_leaving_atom": 125}, {"atoms": "Si2–O11", "group": "OH₂", "length_ang": 2.396, "bond_order": 0.18, "charge": -0.74, "hydrogen_bonds_accepted": 1, "angle_from_the_leaving_atom": 82}], "other_changing_bonds": [{"atoms": "F8–H28", "length_ang": 1.471, "bond_order": 0.18}, {"atoms": "O11–H28", "length_ang": 1.023, "bond_order": 0.66}]}, {"point": "intermediate 4", "what": "an adduct", "molecules": "Si₃H₉N₂OF₂⁻ + HF + NH₄⁺ + 2 H₂O", "free_energy_at_25_C_kJ_per_mol": {"ωB97M-V": 26.3, "PBE0-D3(BJ)": 26.2, "r²SCAN-D4": 21.0, "LC-ωPBE-D3(BJ)": 30.1, "ωB97M-V in C-PCM": 16.7}, "energy_without_thermal_terms_by_ωB97M-V_kJ_per_mol": -53.7, "centre": "Si2", "centre's_charge": 1.86, "centre's_neighbours": [{"atoms": "Si2–N6", "group": "NH(Si), which leaves", "length_ang": 1.731, "bond_order": 0.76, "charge": -1.18, "hydrogen_bonds_accepted": 0}, {"atoms": "Si2–F1", "group": "F", "length_ang": 1.722, "bond_order": 0.48, "charge": -0.66, "hydrogen_bonds_accepted": 0, "angle_from_the_leaving_atom": 92}, {"atoms": "Si2–F3", "group": "F", "length_ang": 1.738, "bond_order": 0.44, "charge": -0.64, "hydrogen_bonds_accepted": 0, "angle_from_the_leaving_atom": 90}, {"atoms": "Si2–N4", "group": "NH(Si)", "length_ang": 1.754, "bond_order": 0.7, "charge": -1.18, "hydrogen_bonds_accepted": 1, "angle_from_the_leaving_atom": 124}, {"atoms": "Si2–O10", "group": "OH", "length_ang": 1.713, "bond_order": 0.61, "charge": -0.82, "hydrogen_bonds_accepted": 1, "angle_from_the_leaving_atom": 120}]}, {"point": "saddle 6", "what": "Between the two ends of its descents, H25 moves from N9 to N4.", "unstable_mode_per_cm": "804i", "that_mode_mostly_changes": ["N9–H25", "N4–H25"], "free_energy_at_25_C_kJ_per_mol": {"ωB97M-V": 53.6, "PBE0-D3(BJ)": 47.6, "r²SCAN-D4": 40.5, "LC-ωPBE-D3(BJ)": 53.5, "ωB97M-V in C-PCM": 45.3}, "energy_without_thermal_terms_by_ωB97M-V_kJ_per_mol": -15.5, "centre": "Si2", "centre's_charge": 1.88, "centre's_neighbours": [{"atoms": "Si2–N6", "group": "NH(Si), which leaves", "length_ang": 1.717, "bond_order": 0.8, "charge": -1.18, "hydrogen_bonds_accepted": 0}, {"atoms": "Si2–F1", "group": "F", "length_ang": 1.71, "bond_order": 0.48, "charge": -0.64, "hydrogen_bonds_accepted": 0, "angle_from_the_leaving_atom": 93}, {"atoms": "Si2–F3", "group": "F", "length_ang": 1.746, "bond_order": 0.45, "charge": -0.61, "hydrogen_bonds_accepted": 1, "angle_from_the_leaving_atom": 90}, {"atoms": "Si2–N4", "group": "NH₂(Si)", "length_ang": 1.825, "bond_order": 0.57, "charge": -1.04, "hydrogen_bonds_accepted": 0, "angle_from_the_leaving_atom": 122}, {"atoms": "Si2–O10", "group": "OH", "length_ang": 1.677, "bond_order": 0.68, "charge": -0.84, "hydrogen_bonds_accepted": 1, "angle_from_the_leaving_atom": 125}], "other_changing_bonds": [{"atoms": "N4–H25", "length_ang": 1.223, "bond_order": 0.51}, {"atoms": "N9–H25", "length_ang": 1.405, "bond_order": 0.35}]}, {"point": "intermediate 5", "what": "an adduct", "molecules": "Si₃H₁₀N₂OF₂ + F⁻ + NH₄⁺ + 2 H₂O", "free_energy_at_25_C_kJ_per_mol": {"ωB97M-V": 20.6, "PBE0-D3(BJ)": 19.2, "r²SCAN-D4": 11.7, "LC-ωPBE-D3(BJ)": 21.8, "ωB97M-V in C-PCM": 12.3}, "energy_without_thermal_terms_by_ωB97M-V_kJ_per_mol": -70.0, "note": "It's the same molecule as intermediate 8, but for its conformer and any protons away from the centre, with a like group named as the one that leaves. So no saddle need be crossed between them.", "centre": "Si2", "centre's_charge": 1.88, "centre's_neighbours": [{"atoms": "Si2–N6", "group": "NH(Si), which leaves", "length_ang": 1.718, "bond_order": 0.79, "charge": -1.18, "hydrogen_bonds_accepted": 0}, {"atoms": "Si2–F1", "group": "F", "length_ang": 1.718, "bond_order": 0.47, "charge": -0.64, "hydrogen_bonds_accepted": 0, "angle_from_the_leaving_atom": 92}, {"atoms": "Si2–F3", "group": "F", "length_ang": 1.721, "bond_order": 0.47, "charge": -0.64, "hydrogen_bonds_accepted": 0, "angle_from_the_leaving_atom": 91}, {"atoms": "Si2–N4", "group": "NH₂(Si)", "length_ang": 1.87, "bond_order": 0.51, "charge": -0.98, "hydrogen_bonds_accepted": 0, "angle_from_the_leaving_atom": 118}, {"atoms": "Si2–O10", "group": "OH", "length_ang": 1.663, "bond_order": 0.73, "charge": -0.9, "hydrogen_bonds_accepted": 1, "angle_from_the_leaving_atom": 126}]}, {"point": "saddle 7", "what": "Between the two ends of its descents, Si2–F8 forms.", "unstable_mode_per_cm": "147i", "that_mode_mostly_changes": ["Si2–F8"], "free_energy_at_25_C_kJ_per_mol": {"ωB97M-V": 49.5, "PBE0-D3(BJ)": 57.3, "r²SCAN-D4": 43.7, "LC-ωPBE-D3(BJ)": 55.2, "ωB97M-V in C-PCM": 47.9}, "energy_without_thermal_terms_by_ωB97M-V_kJ_per_mol": -37.0, "centre": "Si2", "centre's_charge": 1.88, "centre's_neighbours": [{"atoms": "Si2–N6", "group": "NH(Si), which leaves", "length_ang": 1.738, "bond_order": 0.71, "charge": -1.21, "hydrogen_bonds_accepted": 0}, {"atoms": "Si2–F1", "group": "F", "length_ang": 1.685, "bond_order": 0.51, "charge": -0.62, "hydrogen_bonds_accepted": 0, "angle_from_the_leaving_atom": 96}, {"atoms": "Si2–F3", "group": "F", "length_ang": 1.694, "bond_order": 0.51, "charge": -0.61, "hydrogen_bonds_accepted": 0, "angle_from_the_leaving_atom": 98}, {"atoms": "Si2–N4", "group": "NH₂(Si)", "length_ang": 1.936, "bond_order": 0.46, "charge": -0.94, "hydrogen_bonds_accepted": 0, "angle_from_the_leaving_atom": 100}, {"atoms": "Si2–F8", "group": "F", "length_ang": 2.438, "bond_order": 0.15, "charge": -0.67, "hydrogen_bonds_accepted": 2, "angle_from_the_leaving_atom": 171}, {"atoms": "Si2–O10", "group": "OH", "length_ang": 1.704, "bond_order": 0.66, "charge": -0.87, "hydrogen_bonds_accepted": 1, "angle_from_the_leaving_atom": 108}]}, {"point": "intermediate 6", "what": "an adduct", "molecules": "Si₃H₁₀N₂OF₃⁻ + NH₄⁺ + 2 H₂O", "free_energy_at_25_C_kJ_per_mol": {"ωB97M-V": 7.4, "PBE0-D3(BJ)": 14.9, "r²SCAN-D4": 2.0, "LC-ωPBE-D3(BJ)": 12.7, "ωB97M-V in C-PCM": 5.3}, "energy_without_thermal_terms_by_ωB97M-V_kJ_per_mol": -86.0, "note": "It's the same molecule as intermediate 7, but for its conformer and any protons away from the centre, with a like group named as the one that leaves. So no saddle need be crossed between them.", "centre": "Si2", "centre's_charge": 1.88, "centre's_neighbours": [{"atoms": "Si2–N6", "group": "NH(Si), which leaves", "length_ang": 1.816, "bond_order": 0.61, "charge": -1.16, "hydrogen_bonds_accepted": 1}, {"atoms": "Si2–F1", "group": "F", "length_ang": 1.7, "bond_order": 0.52, "charge": -0.64, "hydrogen_bonds_accepted": 0, "angle_from_the_leaving_atom": 95}, {"atoms": "Si2–F3", "group": "F", "length_ang": 1.713, "bond_order": 0.49, "charge": -0.64, "hydrogen_bonds_accepted": 0, "angle_from_the_leaving_atom": 91}, {"atoms": "Si2–N4", "group": "NH₂(Si)", "length_ang": 2.053, "bond_order": 0.37, "charge": -0.93, "hydrogen_bonds_accepted": 0, "angle_from_the_leaving_atom": 90}, {"atoms": "Si2–F8", "group": "F", "length_ang": 1.726, "bond_order": 0.49, "charge": -0.63, "hydrogen_bonds_accepted": 0, "angle_from_the_leaving_atom": 175}, {"atoms": "Si2–O10", "group": "OH", "length_ang": 1.771, "bond_order": 0.54, "charge": -0.86, "hydrogen_bonds_accepted": 2, "angle_from_the_leaving_atom": 91}], "imaginary_modes_counted_as_real_per_cm": ["21i"]}, {"point": "intermediate 7", "what": "an adduct", "molecules": "Si₃H₁₀N₂OF₃⁻ + NH₄⁺ + 2 H₂O", "free_energy_at_25_C_kJ_per_mol": {"ωB97M-V": 9.3, "PBE0-D3(BJ)": 17.7, "r²SCAN-D4": 3.6, "LC-ωPBE-D3(BJ)": 16.3, "ωB97M-V in C-PCM": 1.5}, "energy_without_thermal_terms_by_ωB97M-V_kJ_per_mol": -84.5, "note": "It's the same molecule as intermediate 6, but for its conformer and any protons away from the centre, with a like group named as the one that leaves. So no saddle need be crossed between them.", "centre": "Si2", "centre's_charge": 1.88, "centre's_neighbours": [{"atoms": "Si2–N6", "group": "NH₂(Si), which leaves", "length_ang": 2.041, "bond_order": 0.39, "charge": -0.92, "hydrogen_bonds_accepted": 0}, {"atoms": "Si2–F1", "group": "F", "length_ang": 1.728, "bond_order": 0.47, "charge": -0.64, "hydrogen_bonds_accepted": 0, "angle_from_the_leaving_atom": 85}, {"atoms": "Si2–F3", "group": "F", "length_ang": 1.707, "bond_order": 0.49, "charge": -0.66, "hydrogen_bonds_accepted": 0, "angle_from_the_leaving_atom": 84}, {"atoms": "Si2–N4", "group": "NH(Si)", "length_ang": 1.815, "bond_order": 0.62, "charge": -1.15, "hydrogen_bonds_accepted": 1, "angle_from_the_leaving_atom": 177}, {"atoms": "Si2–F8", "group": "F", "length_ang": 1.71, "bond_order": 0.5, "charge": -0.65, "hydrogen_bonds_accepted": 0, "angle_from_the_leaving_atom": 85}, {"atoms": "Si2–O10", "group": "OH", "length_ang": 1.757, "bond_order": 0.54, "charge": -0.9, "hydrogen_bonds_accepted": 1, "angle_from_the_leaving_atom": 88}]}, {"point": "saddle 8", "what": "Between the two ends of its descents, Si2–N6 breaks.", "unstable_mode_per_cm": "52i", "that_mode_mostly_changes": ["Si2–N6"], "free_energy_at_25_C_kJ_per_mol": {"ωB97M-V": 16.2, "PBE0-D3(BJ)": 23.8, "r²SCAN-D4": 11.9, "LC-ωPBE-D3(BJ)": 25.3, "ωB97M-V in C-PCM": 5.2}, "energy_without_thermal_terms_by_ωB97M-V_kJ_per_mol": -60.1, "centre": "Si2", "centre's_charge": 1.95, "centre's_neighbours": [{"atoms": "Si2–N6", "group": "NH₂(Si), which leaves", "length_ang": 3.238, "bond_order": 0.04, "charge": -1.03, "hydrogen_bonds_accepted": 0}, {"atoms": "Si2–F1", "group": "F", "length_ang": 1.674, "bond_order": 0.55, "charge": -0.61, "hydrogen_bonds_accepted": 0, "angle_from_the_leaving_atom": 73}, {"atoms": "Si2–F3", "group": "F", "length_ang": 1.671, "bond_order": 0.55, "charge": -0.62, "hydrogen_bonds_accepted": 0, "angle_from_the_leaving_atom": 69}, {"atoms": "Si2–N4", "group": "NH(Si)", "length_ang": 1.746, "bond_order": 0.69, "charge": -1.19, "hydrogen_bonds_accepted": 1, "angle_from_the_leaving_atom": 177}, {"atoms": "Si2–F8", "group": "F", "length_ang": 1.693, "bond_order": 0.54, "charge": -0.64, "hydrogen_bonds_accepted": 0, "angle_from_the_leaving_atom": 85}, {"atoms": "Si2–O10", "group": "OH", "length_ang": 1.732, "bond_order": 0.59, "charge": -0.89, "hydrogen_bonds_accepted": 1, "angle_from_the_leaving_atom": 81}]}, "the products' complex"], "barrier_at_25_C_kJ_per_mol": {"ωB97M-V": 58.3, "PBE0-D3(BJ)": 57.3, "r²SCAN-D4": 54.6, "LC-ωPBE-D3(BJ)": 61.5, "ωB97M-V in C-PCM": 59.6}}, "a_third_path": {"mechanism": "associative: the centre takes a new group, and the bond breaks afterwards", "points": ["the reactants' complex", "saddle 5", "intermediate 4", "saddle 6", "intermediate 5", {"point": "intermediate 8", "what": "an adduct", "molecules": "Si₃H₁₀N₂OF₂ + F⁻ + NH₄⁺ + 2 H₂O", "free_energy_at_25_C_kJ_per_mol": {"ωB97M-V": 21.7, "PBE0-D3(BJ)": 20.3, "r²SCAN-D4": 12.8, "LC-ωPBE-D3(BJ)": 23.0, "ωB97M-V in C-PCM": 13.6}, "energy_without_thermal_terms_by_ωB97M-V_kJ_per_mol": -69.8, "note": "It's the same molecule as intermediate 5, but for its conformer and any protons away from the centre, with a like group named as the one that leaves. So no saddle need be crossed between them.", "centre": "Si2", "centre's_charge": 1.88, "centre's_neighbours": [{"atoms": "Si2–N6", "group": "NH₂(Si), which leaves", "length_ang": 1.871, "bond_order": 0.51, "charge": -0.97, "hydrogen_bonds_accepted": 0}, {"atoms": "Si2–F1", "group": "F", "length_ang": 1.716, "bond_order": 0.47, "charge": -0.64, "hydrogen_bonds_accepted": 0, "angle_from_the_leaving_atom": 87}, {"atoms": "Si2–F3", "group": "F", "length_ang": 1.721, "bond_order": 0.47, "charge": -0.64, "hydrogen_bonds_accepted": 0, "angle_from_the_leaving_atom": 87}, {"atoms": "Si2–N4", "group": "NH(Si)", "length_ang": 1.718, "bond_order": 0.79, "charge": -1.18, "hydrogen_bonds_accepted": 0, "angle_from_the_leaving_atom": 118}, {"atoms": "Si2–O10", "group": "OH", "length_ang": 1.664, "bond_order": 0.73, "charge": -0.9, "hydrogen_bonds_accepted": 1, "angle_from_the_leaving_atom": 116}]}, {"point": "saddle 9", "what": "Between the two ends of its descents, Si2–F8 forms.", "unstable_mode_per_cm": "143i", "that_mode_mostly_changes": ["Si2–F8"], "free_energy_at_25_C_kJ_per_mol": {"ωB97M-V": 49.8, "PBE0-D3(BJ)": 58.4, "r²SCAN-D4": 43.7, "LC-ωPBE-D3(BJ)": 56.9, "ωB97M-V in C-PCM": 45.1}, "energy_without_thermal_terms_by_ωB97M-V_kJ_per_mol": -41.4, "centre": "Si2", "centre's_charge": 1.87, "centre's_neighbours": [{"atoms": "Si2–N6", "group": "NH₂(Si), which leaves", "length_ang": 1.949, "bond_order": 0.45, "charge": -0.93, "hydrogen_bonds_accepted": 0}, {"atoms": "Si2–F1", "group": "F", "length_ang": 1.692, "bond_order": 0.51, "charge": -0.62, "hydrogen_bonds_accepted": 0, "angle_from_the_leaving_atom": 85}, {"atoms": "Si2–F3", "group": "F", "length_ang": 1.691, "bond_order": 0.51, "charge": -0.63, "hydrogen_bonds_accepted": 0, "angle_from_the_leaving_atom": 85}, {"atoms": "Si2–N4", "group": "NH(Si)", "length_ang": 1.738, "bond_order": 0.71, "charge": -1.2, "hydrogen_bonds_accepted": 0, "angle_from_the_leaving_atom": 100}, {"atoms": "Si2–F8", "group": "F", "length_ang": 2.418, "bond_order": 0.15, "charge": -0.68, "hydrogen_bonds_accepted": 2, "angle_from_the_leaving_atom": 72}, {"atoms": "Si2–O10", "group": "OH", "length_ang": 1.701, "bond_order": 0.67, "charge": -0.88, "hydrogen_bonds_accepted": 1, "angle_from_the_leaving_atom": 153}]}, "intermediate 7", "saddle 8", "the products' complex"], "barrier_at_25_C_kJ_per_mol": {"ωB97M-V": 58.3, "PBE0-D3(BJ)": 58.4, "r²SCAN-D4": 54.6, "LC-ωPBE-D3(BJ)": 61.5, "ωB97M-V in C-PCM": 59.6}}, "other_minima": [{"point": "intermediate 9", "what": "an adduct", "molecules": "Si₃H₁₀N₂OF₂ + F⁻ + NH₄⁺ + 2 H₂O", "free_energy_at_25_C_kJ_per_mol": {"ωB97M-V": 27.7, "PBE0-D3(BJ)": 27.9, "r²SCAN-D4": 18.2, "LC-ωPBE-D3(BJ)": 31.9, "ωB97M-V in C-PCM": 20.0}, "energy_without_thermal_terms_by_ωB97M-V_kJ_per_mol": -51.6, "centre": "Si2", "centre's_charge": 1.88, "centre's_neighbours": [{"atoms": "Si2–N6", "group": "NH(Si), which leaves", "length_ang": 1.727, "bond_order": 0.76, "charge": -1.19, "hydrogen_bonds_accepted": 0}, {"atoms": "Si2–F1", "group": "F", "length_ang": 1.751, "bond_order": 0.43, "charge": -0.62, "hydrogen_bonds_accepted": 1, "angle_from_the_leaving_atom": 90}, {"atoms": "Si2–F3", "group": "F", "length_ang": 1.704, "bond_order": 0.5, "charge": -0.65, "hydrogen_bonds_accepted": 0, "angle_from_the_leaving_atom": 93}, {"atoms": "Si2–N4", "group": "NH(Si)", "length_ang": 1.727, "bond_order": 0.76, "charge": -1.19, "hydrogen_bonds_accepted": 0, "angle_from_the_leaving_atom": 126}, {"atoms": "Si2–O10", "group": "OH₂", "length_ang": 1.748, "bond_order": 0.54, "charge": -0.73, "hydrogen_bonds_accepted": 0, "angle_from_the_leaving_atom": 117}]}], "ways_into_side_wells": [{"from": "intermediate 9", "to": "intermediate 4", "point": "saddle 10", "what": "Between the two ends of its descents, H26 moves from O10 to O12.", "unstable_mode_per_cm": "467i", "that_mode_mostly_changes": ["O10–H26", "O12–H26"], "free_energy_at_25_C_kJ_per_mol": {"ωB97M-V": 45.0, "PBE0-D3(BJ)": 38.6, "r²SCAN-D4": 27.3, "LC-ωPBE-D3(BJ)": 44.4, "ωB97M-V in C-PCM": 39.6}, "energy_without_thermal_terms_by_ωB97M-V_kJ_per_mol": -37.3, "centre": "Si2", "centre's_charge": 1.87, "centre's_neighbours": [{"atoms": "Si2–N6", "group": "NH(Si), which leaves", "length_ang": 1.73, "bond_order": 0.76, "charge": -1.19, "hydrogen_bonds_accepted": 0}, {"atoms": "Si2–F1", "group": "F", "length_ang": 1.73, "bond_order": 0.46, "charge": -0.65, "hydrogen_bonds_accepted": 0, "angle_from_the_leaving_atom": 92}, {"atoms": "Si2–F3", "group": "F", "length_ang": 1.727, "bond_order": 0.46, "charge": -0.65, "hydrogen_bonds_accepted": 0, "angle_from_the_leaving_atom": 90}, {"atoms": "Si2–N4", "group": "NH(Si)", "length_ang": 1.753, "bond_order": 0.7, "charge": -1.18, "hydrogen_bonds_accepted": 1, "angle_from_the_leaving_atom": 124}, {"atoms": "Si2–O10", "group": "OH", "length_ang": 1.717, "bond_order": 0.6, "charge": -0.8, "hydrogen_bonds_accepted": 1, "angle_from_the_leaving_atom": 119}], "other_changing_bonds": [{"atoms": "O10–H26", "length_ang": 1.254, "bond_order": 0.37}, {"atoms": "O12–H26", "length_ang": 1.164, "bond_order": 0.46}]}, {"from": "the reactants' complex", "to": "intermediate 9", "point": "saddle 11", "what": "Between the two ends of its descents, Si2–O11 forms.", "unstable_mode_per_cm": "77i", "that_mode_mostly_changes": ["Si2–O11"], "free_energy_at_25_C_kJ_per_mol": {"ωB97M-V": 51.6, "PBE0-D3(BJ)": 54.0, "r²SCAN-D4": 47.3, "LC-ωPBE-D3(BJ)": 58.2, "ωB97M-V in C-PCM": 49.2}, "energy_without_thermal_terms_by_ωB97M-V_kJ_per_mol": -30.8, "centre": "Si2", "centre's_charge": 1.91, "centre's_neighbours": [{"atoms": "Si2–N6", "group": "NH(Si), which leaves", "length_ang": 1.698, "bond_order": 0.81, "charge": -1.2, "hydrogen_bonds_accepted": 0}, {"atoms": "Si2–F1", "group": "F", "length_ang": 1.644, "bond_order": 0.56, "charge": -0.6, "hydrogen_bonds_accepted": 0, "angle_from_the_leaving_atom": 100}, {"atoms": "Si2–F3", "group": "F", "length_ang": 1.62, "bond_order": 0.61, "charge": -0.58, "hydrogen_bonds_accepted": 0, "angle_from_the_leaving_atom": 114}, {"atoms": "Si2–N4", "group": "NH(Si)", "length_ang": 1.699, "bond_order": 0.81, "charge": -1.2, "hydrogen_bonds_accepted": 0, "angle_from_the_leaving_atom": 123}, {"atoms": "Si2–O11", "group": "OH₂", "length_ang": 2.487, "bond_order": 0.15, "charge": -0.78, "hydrogen_bonds_accepted": 0, "angle_from_the_leaving_atom": 80}]}], "net_reaction": {"about": "That bond's reaction with the neutral reagent, between separate molecules in the continuum with no explicit water, each at 1 mol/L but for water, which is pure. Against eight measured equilibria, ωB97M-V's net reactions are 28 kJ/mol (109%) too favourable for the four in which HF replaces a borate's OH, and 6 (47%) off on average for the rest. Against the NBS tables (Wagman et al., J. Phys. Chem. Ref. Data 11, Suppl. 2, 1982), ωB97M-V in SMD hydrates a lone HF 14 kJ/mol (43%) too weakly, and a water 4 kJ/mol (16%) too strongly, which by itself makes the side with HF too high.", "smiles": "F + F[Si](F)(N[SiH3])N[SiH3] >> F[Si](F)(F)N[SiH3] + N[SiH3]", "free_energy_at_25_C_kJ_per_mol": {"ωB97M-V": -54.6, "PBE0-D3(BJ)": -50.3, "r²SCAN-D4": -60.8, "LC-ωPBE-D3(BJ)": -46.9, "CCSD(T)": -56.7, "ωB97M-V in C-PCM": -57.0}, "energy_without_thermal_terms_by_ωB97M-V_kJ_per_mol": -46.4}, "other_saddles_or_held_points": {"about": "These are the structures' own B3LYP-D4 energies, with no thermal terms, above the reactants' complex. None is on the paths above.", "list": [{"between": ["intermediate 6", "an adduct"], "is_a_saddle": true, "energy_kJ_per_mol": 3.0, "changing_bonds_ang": ["N–H 1.35", "N–H 1.26"]}]}, "starts_in_the_search": 9329, "series": ["SiF–NHSiH₃, with F or NHSiH₃ on the centre, in which what changes is the number of NHSiH₃ groups on the centre", "Si(NHSiH₃)F₂–NHSiH₃ with each etchant"], "structures_ang": {"the separate cluster": ["F 1.047 -1.564 2.110", "Si 0.684 -1.222 0.575", "F 1.247 -2.531 -0.185", "N -0.971 -1.162 0.260", "Si -2.126 0.134 0.426", "N 1.510 0.198 0.194", "Si 1.306 1.330 -1.116", "H -1.381 -2.060 -0.014", "H -3.137 -0.185 1.464", "H -2.832 0.370 -0.856", "H -1.376 1.348 0.819", "H 2.313 0.393 0.799", "H 1.155 2.708 -0.588", "H 0.088 0.936 -1.858", "H 2.475 1.307 -2.031"], "the reactants' complex": ["F 1.090 -2.243 -0.837", "Si 0.014 -1.869 0.315", "F -0.625 -3.329 0.586", "N 0.873 -1.253 1.625", "Si 2.465 -1.619 2.217", "N -1.216 -0.850 -0.212", "Si -2.667 -1.146 -1.118", "F -0.739 1.895 0.438", "N 1.726 1.630 -0.483", "O -1.346 2.343 -2.075", "O 0.638 0.643 -2.927", "O -0.513 1.033 2.895", "H 0.368 -0.524 2.158", "H 2.439 -1.752 3.694", "H 2.912 -2.890 1.601", "H 3.440 -0.551 1.868", "H -1.044 0.151 -0.009", "H -2.520 -0.795 -2.554", "H -3.772 -0.327 -0.560", "H -3.003 -2.586 -1.021", "H 2.316 1.009 0.078", "H 0.792 1.788 -0.008", "H 2.213 2.521 -0.619", "H 1.524 1.195 -1.411", "H -2.286 2.174 -2.239", "H -1.216 2.216 -1.098", "H -0.164 1.183 -2.716", "H 0.357 -0.277 -2.802", "H -1.397 0.819 3.228", "H -0.661 1.409 1.987"], "saddle 1": ["F 2.316 1.176 -0.049", "Si 0.861 1.248 0.640", "F 1.109 2.290 1.864", "N -0.282 2.077 -0.293", "Si -0.960 3.664 -0.090", "N 0.509 -0.236 1.377", "Si -0.304 -0.572 2.875", "F 0.468 -0.306 -1.553", "N -1.740 -1.510 -0.777", "O 1.853 -2.436 -0.995", "O 1.350 1.303 -3.427", "O -0.235 -3.669 0.290", "H -0.595 1.559 -1.114", "H 0.088 4.717 -0.088", "H -1.714 3.784 1.184", "H -1.883 3.893 -1.227", "H 0.778 -1.061 0.838", "H -1.357 -1.596 2.662", "H -0.920 0.687 3.355", "H 0.624 -1.084 3.916", "H -2.355 -1.807 -1.540", "H -0.917 -0.957 -1.153", "H -1.351 -2.349 -0.290", "H -2.277 -0.941 -0.116", "H 2.636 -2.166 -0.492", "H 1.396 -1.588 -1.250", "H 1.386 2.175 -3.008", "H 1.019 0.699 -2.712", "H 0.598 -3.282 -0.079", "H -0.098 -3.711 1.249"], "intermediate 1": ["F -1.042 2.116 0.594", "Si -0.355 0.999 -0.537", "F -1.503 -0.106 -0.106", "N -0.681 2.043 -1.866", "Si -0.358 1.771 -3.541", "N 1.126 0.909 0.375", "Si 2.628 0.244 -0.191", "F 0.294 -0.197 -1.654", "N -0.022 -0.865 2.591", "O -0.900 -3.238 1.366", "O -2.086 1.089 2.915", "O -0.118 -2.858 -1.233", "H -1.111 2.937 -1.637", "H 1.084 1.572 -3.840", "H -0.810 2.985 -4.271", "H -1.092 0.607 -4.103", "H 1.228 1.632 1.087", "H 3.669 0.638 0.794", "H 3.047 0.749 -1.524", "H 2.589 -1.238 -0.251", "H -0.810 -0.241 2.868", "H -0.387 -1.758 2.180", "H 0.531 -0.361 1.871", "H 0.568 -1.067 3.404", "H -0.638 -3.119 0.418", "H -1.864 -3.332 1.351", "H -1.987 1.726 3.639", "H -1.775 1.562 2.114", "H 0.049 -1.904 -1.391", "H 0.727 -3.295 -1.422"], "saddle 2": ["F -0.876 0.597 2.367", "Si 0.477 0.712 1.313", "F 0.547 2.326 1.594", "N 1.317 -0.458 2.241", "Si 0.731 -1.341 3.610", "N -0.595 0.243 -0.066", "Si -2.362 0.486 0.038", "F 1.802 0.866 0.221", "N -0.165 -2.327 -0.379", "O 2.135 2.764 -1.704", "O -0.592 -0.967 -3.538", "O -0.148 1.644 -2.707", "H 2.257 -0.695 1.927", "H 1.818 -2.269 4.018", "H 0.405 -0.476 4.772", "H -0.474 -2.153 3.298", "H -0.262 0.645 -0.958", "H -2.946 -0.569 0.890", "H -2.691 1.836 0.537", "H -2.868 0.335 -1.346", "H 0.805 -2.491 -0.661", "H -0.767 -2.740 -1.095", "H -0.400 -0.959 -0.221", "H -0.322 -2.839 0.494", "H 2.940 2.587 -2.214", "H 2.149 2.116 -0.968", "H -1.328 -1.273 -2.988", "H -0.434 -0.043 -3.242", "H -0.832 2.325 -2.790", "H 0.679 2.118 -2.444"], "intermediate 2": ["F -0.390 2.108 -1.392", "Si -1.243 1.312 -0.234", "F -2.639 1.417 -1.181", "N -1.370 -0.388 -0.123", "Si -2.575 -1.404 -0.847", "N 0.398 1.322 0.821", "Si 1.325 2.854 0.978", "F -1.895 2.313 0.887", "N 0.960 -0.949 -2.824", "O -0.135 -0.269 3.223", "O 1.019 -2.233 1.671", "O 2.039 -0.726 -0.360", "H -0.667 -0.891 0.413", "H -3.947 -1.115 -0.360", "H -2.229 -2.798 -0.469", "H -2.589 -1.313 -2.329", "H 1.042 0.615 0.401", "H 2.087 2.791 2.245", "H 0.389 3.994 0.997", "H 2.242 2.932 -0.176", "H 1.626 -1.034 -3.596", "H 0.335 -1.757 -2.887", "H 0.389 -0.123 -3.016", "H 0.174 0.929 1.757", "H 0.214 -1.031 2.698", "H -1.092 -0.416 3.267", "H 0.446 -2.917 1.291", "H 1.417 -1.763 0.896", "H 2.999 -0.632 -0.447", "H 1.673 -0.827 -1.305"], "saddle 3": ["F -1.025 -0.708 0.895", "Si -0.865 0.961 0.765", "F -0.295 2.535 0.754", "N -2.296 1.202 -0.168", "Si -3.550 0.055 -0.483", "N 0.497 0.611 -0.537", "Si 0.004 0.876 -2.263", "F -1.209 1.104 2.378", "N 0.517 -3.031 -0.418", "O 1.455 0.460 2.084", "O 2.347 -1.968 1.315", "O 2.944 2.050 0.434", "H -2.516 2.167 -0.410", "H -4.600 0.747 -1.273", "H -4.177 -0.481 0.755", "H -3.061 -1.109 -1.264", "H 0.837 -0.352 -0.427", "H 1.235 0.681 -3.061", "H -0.484 2.259 -2.389", "H -1.004 -0.137 -2.615", "H -0.374 -2.594 -0.169", "H 3.187 -1.867 0.843", "H 1.325 1.204 -0.337", "H 0.400 -4.041 -0.311", "H 0.666 -2.857 -1.414", "H 1.237 0.455 3.027", "H 1.709 -2.372 0.642", "H 1.782 -0.455 1.868", "H 2.779 2.995 0.569", "H 2.537 1.607 1.213"], "intermediate 3": ["F 0.891 -2.122 0.035", "Si -0.438 -1.153 0.455", "F -1.722 -0.073 0.633", "N 0.057 -1.069 2.167", "Si 1.224 -2.064 2.936", "N 0.709 0.438 0.024", "Si 1.144 1.472 1.433", "F -1.457 -2.496 0.586", "N -1.635 3.234 -0.813", "O -0.850 -1.140 -1.393", "O 1.060 -1.886 -3.099", "O -1.842 1.039 -2.403", "H -0.660 -0.705 2.793", "H 0.979 -3.531 2.817", "H 2.596 -1.824 2.415", "H 1.229 -1.742 4.390", "H 1.565 0.085 -0.421", "H 2.241 0.857 2.200", "H -0.051 1.793 2.230", "H 1.652 2.736 0.834", "H -1.918 3.024 0.148", "H -0.693 3.629 -0.761", "H 0.261 1.010 -0.701", "H -2.247 3.985 -1.140", "H -0.129 -1.447 -2.013", "H -1.246 -0.289 -1.778", "H 0.716 -2.398 -3.848", "H 1.699 -2.478 -2.670", "H -1.392 1.256 -3.234", "H -1.742 1.863 -1.818"], "saddle 4": ["F 0.503 -2.479 0.063", "Si -0.783 -1.460 0.457", "F -1.861 -0.188 0.619", "N -0.165 -1.261 2.067", "Si 1.183 -2.061 2.777", "N 1.063 0.591 -0.111", "Si 1.295 1.627 1.261", "F -1.920 -2.652 0.507", "N -1.652 3.168 -0.729", "O -0.880 -1.146 -1.303", "O 1.106 -1.727 -2.913", "O -1.877 0.972 -2.270", "H -0.653 -0.589 2.655", "H 1.027 -3.541 2.822", "H 2.474 -1.787 2.093", "H 1.303 -1.575 4.178", "H 1.871 0.041 -0.402", "H 2.124 0.914 2.258", "H -0.020 1.984 1.844", "H 1.984 2.908 0.931", "H -1.824 2.952 0.256", "H -0.735 3.617 -0.776", "H 0.642 1.013 -0.939", "H -2.338 3.878 -0.998", "H -0.109 -1.416 -1.892", "H -1.289 -0.264 -1.663", "H 0.875 -2.415 -3.558", "H 1.865 -2.089 -2.428", "H -1.439 1.174 -3.112", "H -1.769 1.809 -1.694"], "the products' complex": ["F -0.844 -2.473 1.887", "Si -1.177 -0.963 1.135", "F -1.549 0.524 0.342", "N -0.306 -0.135 2.367", "Si 0.560 -0.824 3.694", "N 2.067 0.248 -0.651", "Si 2.474 1.338 0.644", "F -2.789 -1.255 1.285", "N -1.120 -0.308 -2.775", "O -0.487 -1.499 -0.306", "O -3.377 1.074 -1.598", "O 1.003 1.561 -2.880", "H -0.297 0.881 2.307", "H -0.308 -1.579 4.636", "H 1.171 0.302 4.447", "H 1.652 -1.736 3.266", "H -2.860 0.903 -0.783", "H 1.317 2.231 0.887", "H 2.843 0.683 1.927", "H 3.637 2.139 0.188", "H -0.866 -0.850 -1.919", "H -0.367 0.397 -2.952", "H 1.263 -0.371 -0.497", "H -2.018 0.178 -2.588", "H -1.215 -0.933 -3.580", "H -0.148 -2.405 -0.270", "H -4.192 0.560 -1.489", "H 2.841 -0.318 -1.004", "H 1.633 1.495 -3.614", "H 1.463 1.135 -2.102"], "saddle 5": ["F -2.959 -0.504 0.500", "Si -1.375 -0.770 0.889", "F -1.610 -1.895 2.032", "N -0.833 -1.373 -0.602", "Si -1.677 -1.351 -2.115", "N -1.023 0.786 1.486", "Si -2.095 2.147 1.599", "F 1.880 -2.375 -0.384", "N 1.274 1.500 -0.994", "O 2.283 -0.731 -2.310", "O 0.889 -1.182 1.557", "O 2.539 1.030 1.493", "H 0.108 -1.784 -0.646", "H -2.856 -2.255 -2.139", "H -0.717 -1.799 -3.155", "H -2.156 0.013 -2.457", "H -0.089 0.938 1.858", "H -2.619 2.552 0.270", "H -3.261 1.884 2.480", "H -1.306 3.267 2.168", "H 1.604 0.681 -1.568", "H 1.518 2.378 -1.462", "H 0.258 1.453 -0.872", "H 2.329 1.623 2.230", "H 2.148 -1.414 -1.585", "H 1.745 -1.040 -3.054", "H 0.903 -1.732 2.354", "H 1.362 -1.721 0.828", "H 1.735 1.455 -0.055", "H 2.003 0.218 1.654"], "intermediate 4": ["F -1.652 -1.613 -0.427", "Si -0.451 -0.949 0.613", "F 0.730 -0.198 1.643", "N 0.802 -1.258 -0.576", "Si 2.505 -1.110 -0.292", "N -0.869 -2.032 1.897", "Si -0.167 -2.112 3.469", "F -0.314 2.710 1.054", "N 0.077 0.979 -2.458", "O -1.221 0.578 0.511", "O 1.193 3.224 -1.153", "O -2.740 1.129 -1.714", "H 0.546 -1.939 -1.291", "H 3.002 -1.850 0.897", "H 3.193 -1.672 -1.486", "H 2.918 0.309 -0.158", "H -1.610 -2.702 1.699", "H -0.350 -0.873 4.271", "H -0.849 -3.217 4.198", "H 1.288 -2.417 3.460", "H 0.351 0.847 -3.436", "H 0.526 1.839 -2.066", "H -3.193 1.987 -1.723", "H -0.954 1.067 -2.385", "H 0.380 0.161 -1.885", "H -3.390 0.495 -2.059", "H 0.719 3.102 -0.300", "H 2.127 3.071 -0.944", "H -0.697 1.758 0.838", "H -1.899 0.686 -0.195"], "saddle 6": ["F 1.208 0.812 1.890", "Si 0.056 -0.092 1.008", "F -1.059 -1.012 0.029", "N 1.354 -0.468 -0.218", "Si 3.059 -0.550 0.314", "N -0.263 -1.135 2.335", "Si -1.322 -2.501 2.390", "F -0.010 3.620 0.981", "N 1.095 1.443 -2.002", "O -0.775 1.326 0.670", "O -1.796 -0.671 -2.576", "O -2.642 1.592 -1.244", "H 1.102 -1.306 -0.754", "H 3.178 -1.251 1.608", "H 3.777 -1.315 -0.733", "H 3.600 0.822 0.384", "H 0.248 -0.931 3.192", "H -0.945 -3.571 1.431", "H -1.229 -3.063 3.763", "H -2.744 -2.151 2.135", "H 1.760 1.373 -2.777", "H 1.213 2.365 -1.573", "H -3.565 1.461 -0.977", "H 0.152 1.409 -2.398", "H 1.257 0.418 -1.055", "H -2.437 0.837 -1.846", "H -1.029 -0.529 -3.152", "H -1.419 -0.923 -1.708", "H -0.303 2.668 0.874", "H -1.519 1.326 0.010"], "intermediate 5": ["F 0.617 -0.169 2.026", "Si -0.251 -0.787 0.678", "F -0.975 -1.367 -0.771", "N 1.307 -0.499 -0.316", "Si 2.896 -0.703 0.525", "N -0.465 -2.318 1.427", "Si -1.192 -3.733 0.749", "F 1.357 2.009 -1.127", "N 0.170 2.880 1.048", "O -1.287 0.510 0.770", "O -0.685 2.328 -2.697", "O -2.804 1.271 -1.350", "H 1.269 -1.078 -1.164", "H 2.833 -1.894 1.392", "H 3.892 -0.906 -0.552", "H 3.192 0.534 1.268", "H -0.111 -2.408 2.377", "H -1.143 -4.788 1.795", "H -2.614 -3.536 0.365", "H -0.473 -4.243 -0.448", "H 0.777 2.932 1.871", "H -0.502 2.088 1.148", "H 1.290 0.508 -0.684", "H -0.334 3.766 0.943", "H 0.737 2.666 0.178", "H -1.889 0.664 -0.001", "H -0.485 1.894 -3.539", "H 0.126 2.193 -2.129", "H -3.190 0.556 -1.879", "H -2.063 1.631 -1.904"], "saddle 7": ["F 0.946 -0.517 -0.849", "Si -0.378 -0.514 0.193", "F -1.560 -0.117 1.339", "N 0.905 -0.212 1.612", "Si 0.383 -0.502 3.314", "N -0.531 -2.243 0.294", "Si 0.452 -3.433 -0.458", "F 0.102 1.871 0.345", "N 0.004 1.106 -3.212", "O -1.361 0.040 -1.083", "O 1.428 2.891 -1.592", "O -2.251 2.798 0.960", "H 1.144 0.784 1.481", "H -0.395 0.668 3.759", "H 1.623 -0.623 4.114", "H -0.383 -1.759 3.380", "H 0.567 0.381 -3.668", "H 1.884 -3.328 -0.065", "H -0.043 -4.772 -0.041", "H 0.421 -3.379 -1.946", "H 0.633 1.806 -2.749", "H -0.590 0.672 -2.457", "H -0.583 1.567 -3.914", "H -1.341 2.476 0.717", "H 1.756 -0.741 1.393", "H -2.177 0.478 -0.802", "H 0.952 2.506 -0.796", "H -1.305 -2.594 0.854", "H 2.365 2.682 -1.459", "H -2.669 2.008 1.335"], "intermediate 6": ["F 1.573 1.353 -0.855", "Si 1.050 0.072 0.133", "F 1.924 0.688 1.471", "N 0.620 -1.539 1.330", "Si 1.635 -3.004 1.158", "N -0.455 0.909 0.709", "Si -0.611 1.628 2.271", "F 2.445 -0.836 -0.321", "N -0.657 1.175 -3.010", "O 0.141 -0.713 -1.168", "O -1.055 3.082 -0.977", "O -2.079 -2.113 -0.442", "H 0.654 -1.205 2.300", "H 1.049 -4.057 2.025", "H 3.002 -2.706 1.625", "H 1.586 -3.461 -0.244", "H -1.316 0.455 0.403", "H -0.263 0.734 3.413", "H -2.035 2.023 2.455", "H 0.218 2.853 2.397", "H -1.498 0.915 -3.536", "H -0.363 0.391 -2.367", "H -0.366 -1.777 1.165", "H 0.099 1.387 -3.668", "H -0.848 2.010 -2.409", "H 0.691 -1.333 -1.669", "H -0.759 2.361 -0.349", "H -0.350 3.746 -0.949", "H -2.720 -1.459 -0.127", "H -1.311 -1.577 -0.764"], "intermediate 7": ["F 0.829 1.246 2.152", "Si -0.175 0.720 0.848", "F -1.325 0.053 -0.224", "N 0.832 1.500 -0.446", "Si 2.302 0.815 -1.031", "N -1.372 -0.066 2.301", "Si -0.867 0.148 4.006", "F -1.133 2.125 1.035", "N -0.027 -2.482 -1.237", "O 0.671 -0.818 0.792", "O -0.659 1.695 -2.783", "O -0.815 -0.938 -3.465", "H 0.908 2.510 -0.307", "H 2.979 1.828 -1.890", "H 3.291 0.416 0.012", "H 2.050 -0.382 -1.873", "H -2.308 0.327 2.154", "H -1.894 -0.502 4.859", "H 0.424 -0.534 4.213", "H -0.826 1.587 4.324", "H -0.839 -3.036 -0.946", "H 0.729 -3.121 -1.500", "H -1.466 -1.063 2.080", "H -0.291 -1.895 -2.064", "H 0.284 -1.865 -0.435", "H 1.431 -0.885 1.384", "H -1.544 2.019 -2.561", "H -0.177 1.625 -1.903", "H -0.249 -1.060 -4.242", "H -0.762 0.031 -3.255"], "saddle 8": ["F 1.093 0.599 2.331", "Si 0.495 0.869 0.792", "F -0.935 0.930 -0.071", "N 1.806 1.255 -0.295", "Si 2.899 0.075 -0.950", "N -2.023 0.095 2.674", "Si -1.403 -0.909 3.925", "F 0.176 2.457 1.283", "N -1.210 -1.764 -1.410", "O 0.471 -0.842 0.524", "O 0.528 2.121 -2.739", "O -0.596 -0.197 -3.664", "H 2.218 2.178 -0.152", "H 4.009 0.817 -1.603", "H 3.494 -0.830 0.069", "H 2.234 -0.766 -1.974", "H -2.550 0.934 2.914", "H -2.430 -1.648 4.720", "H -0.514 -1.929 3.319", "H -0.648 -0.066 4.885", "H -0.557 -1.476 -0.632", "H -2.180 -1.615 -1.112", "H -2.396 -0.324 1.825", "H -1.015 -1.185 -2.262", "H -1.082 -2.756 -1.632", "H 0.940 -1.374 1.180", "H -0.141 2.789 -2.523", "H 0.912 1.856 -1.866", "H -1.369 0.036 -4.200", "H -0.224 0.668 -3.356"], "intermediate 8": ["F 1.938 -0.247 0.952", "Si 0.718 -0.817 -0.112", "F -0.621 -1.339 -1.059", "N 1.461 -2.365 -0.183", "Si 2.891 -2.891 0.633", "N -0.510 -0.509 1.265", "Si -1.983 -1.558 1.348", "F -1.380 1.979 1.104", "N 0.912 2.917 0.237", "O 1.010 0.475 -1.118", "O -2.675 1.905 -1.142", "O -0.802 1.237 -2.996", "H 0.988 -3.065 -0.751", "H 2.776 -2.824 2.113", "H 3.106 -4.313 0.256", "H 4.104 -2.127 0.245", "H -0.005 -0.532 2.160", "H -2.491 -1.415 2.731", "H -2.975 -1.051 0.385", "H -1.591 -2.957 1.094", "H -0.032 2.682 0.661", "H 1.611 3.064 0.972", "H -0.850 0.505 1.197", "H 1.173 2.092 -0.348", "H 0.851 3.759 -0.343", "H 0.359 0.629 -1.849", "H -2.204 1.967 -0.263", "H -3.077 2.775 -1.281", "H -1.526 1.493 -2.367", "H -1.179 0.530 -3.541"], "saddle 9": ["F 0.400 0.037 1.256", "Si 0.395 -0.477 -0.356", "F -0.041 -0.877 -1.940", "N 1.665 -1.655 -0.211", "Si 2.225 -2.747 -1.412", "N -1.133 -1.570 0.162", "Si -1.270 -2.078 1.886", "F -1.597 0.887 -0.500", "N -1.245 2.466 1.557", "O 1.104 0.988 -0.849", "O -0.820 2.313 -2.521", "O 1.496 2.923 0.981", "H 2.140 -1.700 0.688", "H 2.744 -2.070 -2.632", "H 3.333 -3.548 -0.827", "H 1.171 -3.693 -1.873", "H -1.936 -0.981 -0.100", "H -1.780 -0.935 2.664", "H -2.251 -3.188 1.917", "H 0.042 -2.558 2.356", "H -0.250 2.771 1.463", "H -1.462 1.827 0.735", "H -1.165 -2.381 -0.466", "H -1.362 1.953 2.435", "H -1.864 3.282 1.559", "H 0.670 1.412 -1.613", "H -1.245 1.782 -1.794", "H -1.078 1.871 -3.343", "H 1.409 2.215 0.285", "H 1.707 3.733 0.493"], "intermediate 9": ["F 0.857 -0.327 0.850", "Si 0.256 -1.324 -0.457", "F -0.375 -2.147 -1.810", "N 1.871 -1.843 -0.777", "Si 3.301 -1.443 0.102", "N -0.850 -2.071 0.639", "Si -1.021 -1.779 2.330", "F -0.709 2.313 -0.200", "N 0.498 2.119 2.133", "O -0.261 0.167 -1.210", "O -2.408 2.890 -2.150", "O -1.813 0.467 -3.251", "H 1.990 -2.480 -1.562", "H 3.250 -1.845 1.532", "H 4.426 -2.182 -0.534", "H 3.637 0.005 0.064", "H -1.475 -2.769 0.239", "H -2.093 -2.682 2.827", "H 0.212 -2.069 3.108", "H -1.422 -0.383 2.653", "H -0.133 2.123 2.940", "H -0.032 2.334 1.243", "H -0.854 0.153 -2.036", "H 1.248 2.802 2.284", "H 0.895 1.176 2.008", "H -0.413 1.090 -0.713", "H -1.772 2.779 -1.397", "H -2.082 3.654 -2.649", "H -2.126 1.364 -2.960", "H -2.602 -0.096 -3.248"], "saddle 10": ["F 1.157 0.349 1.682", "Si -0.096 -0.604 0.965", "F -1.389 -1.465 0.210", "N 1.042 -1.169 -0.243", "Si 2.761 -1.228 0.001", "N -0.414 -1.415 2.459", "Si -1.590 -2.638 2.758", "F -0.925 2.708 -2.320", "N 0.967 0.829 -2.499", "O -0.946 0.843 0.600", "O 0.231 3.181 0.034", "O -2.492 1.206 -1.213", "H 0.679 -1.917 -0.834", "H 3.165 -1.759 1.328", "H 3.318 -2.131 -1.041", "H 3.388 0.106 -0.173", "H 0.178 -1.158 3.246", "H -1.441 -3.053 4.180", "H -2.992 -2.178 2.571", "H -1.412 -3.852 1.917", "H 0.214 1.569 -2.454", "H 0.875 0.291 -3.367", "H -0.433 1.696 0.585", "H 1.888 1.281 -2.489", "H 0.902 0.175 -1.685", "H -1.792 0.942 -0.321", "H -0.126 3.966 0.476", "H -0.201 3.157 -0.857", "H -1.889 1.859 -1.767", "H -2.629 0.409 -1.752"], "saddle 11": ["F -2.857 -0.288 0.877", "Si -1.338 -0.748 1.307", "F -1.739 -1.884 2.390", "N -0.779 -1.361 -0.176", "Si -1.695 -1.708 -1.607", "N -0.766 0.695 1.993", "Si -1.485 2.275 1.935", "F 2.247 -1.260 -0.037", "N 0.543 1.580 -1.666", "O 1.801 -0.765 -2.555", "O 0.882 -1.516 2.122", "O 2.292 1.296 0.504", "H 0.234 -1.478 -0.266", "H -0.851 -2.548 -2.492", "H -2.081 -0.485 -2.361", "H -2.941 -2.440 -1.272", "H 0.155 0.648 2.423", "H -1.755 2.705 0.538", "H -2.771 2.337 2.676", "H -0.522 3.215 2.556", "H 0.845 0.710 -2.163", "H 0.695 2.399 -2.263", "H -0.449 1.525 -1.414", "H 3.174 1.647 0.314", "H 1.998 -1.042 -1.617", "H 1.367 -1.526 -2.967", "H 0.804 -2.451 2.362", "H 1.504 -1.493 1.340", "H 1.134 1.646 -0.801", "H 2.353 0.317 0.323"]}, "run_times": ["search by a learned potential (OrbMol-v2) plus a model of solvation (30 atoms): 1,043 s on 32 vCPUs (AMD EPYC).", "convergence of saddles, with the descents to their ends, by B3LYP-D4 in C-PCM water, in PySCF, 15 runs (30 atoms): 454 to 2,425 s each on 16 vCPUs (AMD EPYC, Intel Xeon).", "relaxation of the lowest candidates by B3LYP-D4 in C-PCM water, in PySCF, 13 runs (30 atoms): 134 to 827 s each on 16 vCPUs (AMD EPYC, Intel Xeon).", "vibrations by B3LYP-D4 in C-PCM water, in PySCF, 22 runs (30 atoms): 645 to 1,199 s each on 32 vCPUs (AMD EPYC, Intel Xeon).", "def2-TZVPD single points in PySCF, in four functionals in SMD water, and in ωB97M-V also in C-PCM and a vacuum, 22 runs (30 atoms): 594 to 878 s each on 8 vCPUs (AMD EPYC, Intel Xeon).", "search by a learned potential (OrbMol-v2) plus a model of solvation, 3 runs (15 atoms): 138 to 397 s each on 16 vCPUs (AMD EPYC).", "relaxation of the lowest candidates by B3LYP-D4 in C-PCM water, in PySCF, 9 runs (2 to 15 atoms): 12 to 224 s each on 4 vCPUs (AMD EPYC, Intel Xeon).", "vibrations by B3LYP-D4 in C-PCM water, in PySCF (15 atoms): 170 s on 16 vCPUs (AMD EPYC).", "vibrations by B3LYP-D4 in C-PCM water, in PySCF, 4 runs (2 to 15 atoms): 7 to 250 s each on 4 vCPUs (AMD EPYC).", "search by a learned potential (OrbMol-v2) plus a model of solvation, 3 runs (2 to 10 atoms): 11 to 213 s each on 4 vCPUs (AMD EPYC).", "def2-TZVPD single points in PySCF, in four functionals in SMD water, and in ωB97M-V also in C-PCM and a vacuum, 5 runs (2 to 15 atoms): 11 to 197 s each on 4 vCPUs (AMD EPYC)."]}